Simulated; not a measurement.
{"formula": "PrAlO3", "space_group": "R-3c", "property": "the elastic constants, and the bulk, shear and Young's moduli, in a hybrid", "method": {"name": "small strains in a hybrid, starting from the crystal as relaxed in PBE0", "program": "dft", "run_in": "PBE0", "as_run": ["The DFT code strained the relaxed crystal in PBE0. Its stresses are corrected for a coarse k-mesh by runs of r²SCAN."], "in_general": "The crystal is strained slightly along each independent direction, in the hybrid that relaxed it and its own magnetic order. Each cell's atoms are relaxed on a coarse k-mesh, and r²SCAN's change of stress on a fine one corrects for that, except in a magnetic or correlated insulator, or where a strain nearly closes r²SCAN's gap. The moduli are Hill's means at 0 K. The DFT code relaxes the crystal and each strained cell's atoms, and gives the stresses. Our own scripts combine them and fit the constants.", "caveats": ["Our PAW files hold the 4f electrons of Pr in the core, as those of a trivalent ion, so its 4f moments and levels are left out unless a method treats that shell by name."]}, "notes": ["The DFT code strained the relaxed crystal in PBE0. Its stresses are corrected for a coarse k-mesh by runs of r²SCAN."], "values": {"bulk_modulus_in_GPa": 205, "shear_modulus_in_GPa": 124, "Young's_modulus_in_GPa": 310}, "structure": {"cell": {"a": 5.345, "c": 12.964}, "sites": [["Pr", "6a", 0, 0, 0.25], ["Al", "6b", 0, 0, 0], ["O", "18e", 0.4568, 0, 0.25]], "relaxed_in": "PBE0", "starting_structure": "a calculated one from the Materials Project"}, "notes_on_the_results": {"notes": ["Elastic constants in GPa (atoms relaxed under strains of about 1%, x along a and y in the plane of a and b): C₁₁ = 371, C₁₂ = 139, C₁₃ = 99.2, C₃₃ = 428, C₄₄ = 128, C₁₄ = 36.4.", "A polycrystal, by Hill's mean: bulk modulus 205 GPa, shear modulus 124 GPa, Young's modulus 310 GPa, Poisson's ratio 0.25.", "Held at the hybrid's lattice and not its own, and with its atoms relaxed, r²SCAN gives a bulk modulus of 210 GPa and a shear modulus of 126 GPa."]}, "run_times": {"this_calculation": ["r²SCAN relaxation in a fixed cell for the elastic constants (10 atoms, 6×6×6 k-mesh, 3 steps): 31 s on 4 vCPUs (Intel Xeon).", "r²SCAN relaxation in a fixed cell for the elastic constants, 4 runs (10 atoms, 6×6×6 k-mesh): from 10 s to 30 s (both of those: 7 steps) on 16 vCPUs, summing to 74 s.", "PBE0 relaxation in a fixed cell for the elastic constants, 4 runs (10 atoms, 3×3×3 k-mesh, 4 steps): 23 to 45 s each on 16 vCPUs, summing to 2.3 min.", "r²SCAN single point for the elastic constants, 8 runs (10 atoms): from 2 s (3×3×3 k-mesh) to 18 s (6×6×6 k-mesh) on 4 vCPUs, summing to 56 s.", "Together these used 63 vCPU-minutes."]}}